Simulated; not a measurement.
{"formula": "Ba2Zn7F18", "space_group": "P-1", "property": "Bader charges", "method": {"name": "r²SCAN, with Bader's analysis of the density", "program": "our DFT code", "known_error": "In our tests on over 100 crystals, our DFT code's and VASP's mean charges of an element differed by 0.01 e in the median, and by about 0.3 e at most, in perchlorates, where our DFT code's match a calculation with all the electrons."}, "notes": ["A Bader charge is not an oxidation state: in a salt it's usually smaller, and in an alloy it also counts how the atoms share the space.", "Our own script averages the atoms' charges, and gives any maximum of the density on a bond between two like atoms of a non-metal or metalloid to those atoms.", "The remaining notes are on the crystal's structure and ground state.", "The gap of a halide in r²SCAN is typically 25 to 35% too narrow, by our tests."], "structure": {"cell": {"a": 7.015, "b": 7.298, "c": 7.484, "alpha": 94.25, "beta": 92.98, "gamma": 116.28}, "sites": [["Ba", "2i", 0.3152, 0.689, 0.1316], ["Zn", "1a", 0, 0, 0], ["Zn", "2i", 0.1792, 0.3804, 0.6941], ["Zn", "2i", 0.1913, 0.8717, 0.6794], ["Zn", "2i", 0.391, 0.2693, 0.3773], ["F", "2i", 0.0803, 0.283, 0.9299], ["F", "2i", 0.0925, 0.126, 0.263], ["F", "2i", 0.101, 0.6048, 0.7832], ["F", "2i", 0.1107, 0.7736, 0.4244], ["F", "2i", 0.2835, 0.0093, 0.9442], ["F", "2i", 0.2994, 0.1769, 0.6227], ["F", "2i", 0.3194, 0.5119, 0.4726], ["F", "2i", 0.4797, 0.561, 0.8233], ["F", "2i", 0.4982, 0.9264, 0.6838]], "relaxed_in": "r²SCAN", "starting_structure": "a measured one from the Crystallography Open Database"}, "values": {"mean_charges_e": {"Ba": 1.77, "Zn": 1.51, "F": -0.78}, "mean_basin_volumes_Å3": {"Ba": 23.3, "Zn": 8.5, "F": 13.0}}, "ground_state": {"method": "r²SCAN", "program": "our DFT code", "energy_above_hull_meV_per_atom": 0, "magnetic_order": "none"}, "run_times": {"this_property": ["Our DFT code, r²SCAN single point with Bader charges (27 atoms, 120 k-points): 20 s on 16 vCPUs (AMD EPYC)."]}}